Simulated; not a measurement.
{"formula": "Ba2ZrIrO6", "space_group": "Fm-3m", "property": "magnetic ordering temperature, exchange couplings and magnons", "method": {"name": "r²SCAN linear response, with a classical Monte Carlo", "program": "The DFT code and UppASD 6.0.2"}, "notes": ["These values belong to the calculated collinear order, which may well not be the real one, and another order would have others.", "The spins are turned slightly, with all the electrons free to relax, and the energy is mapped on E = −Σ J e·e over pairs of unit vectors, so a positive J favours parallel spins.", "The Curie–Weiss temperature is much rougher than an ordering temperature, and can have the wrong sign where couplings compete.", "A coupling's neighbours are the number of such pairs that an atom of its first site has, on average.", "The values leave out spin–orbit coupling.", "The remaining notes are on the crystal's structure and ground state.", "Without a U, r²SCAN can turn an insulating oxide or halide with moments into a metal.", "The magnetic orders were compared without spin–orbit coupling, which is strong on Ir, and can change which is lowest.", "r²SCAN can give a metal moments that are too large, or that the real one lacks, and can choose the wrong order."], "caution": "Some of these results are doubtful; see the notes after them.", "structure": {"cell": {"a": 8.203}, "sites": [["Ba", "8c", 0.25, 0.25, 0.25], ["Zr", "4a", 0, 0, 0], ["Ir", "4b", 0.5, 0.5, 0.5], ["O", "24e", 0.2545, 0, 0]], "relaxed_in": "r²SCAN", "starting_structure": "a calculated one from the Alexandria database"}, "values": {"curie_temperature_K": 230, "mean_field_temperature_K": 315, "curie_weiss_temperature_K": 315, "model_keeps_the_order": true, "magnon_bandwidth_meV": 235, "spin_wave_stiffness_meV_Å2": 600, "exchange_stiffness_pJ_per_m": 1.7, "mean_spins_with_what_they_induce_μB": {"Ir": 1.0}, "chief_couplings": [{"pair": "Ir–Ir", "distance_Å": 5.8, "neighbours": 12, "J_meV": 7.78}, {"pair": "Ir–Ir", "distance_Å": 8.2, "neighbours": 6, "J_meV": 0.76}, {"pair": "Ir–Ir", "distance_Å": 10.05, "neighbours": 24, "J_meV": -0.73}]}, "ground_state": {"method": "r²SCAN", "program": "dft", "energy_above_hull_meV_per_atom": 2, "magnetic_order": "ferromagnetic"}, "notes_on_the_results": {"notes": ["An oxide or a halide without a gap is often a false metal, whose couplings can be far from the real crystal's.", "In this calculation it is a metal.", "All of one atom's couplings add up to: Ir +81.4 meV. The model fades them out between 12 and 24 Å, and each sum is of the faded ones, though the chief couplings are given whole.", "In the model this order is stable against every small turn, so no spiral, canting or other order lies lower.", "Moments this small change their size as they turn, which the model leaves out, so the temperatures may be wrong by a factor of two or more.", "The magnons are from linear spin-wave theory without anisotropy. The higher magnons would be broadened by the electrons' spin flips. The model holds these small moments at a fixed size, so its magnons may be far off.", "The response is on a k-mesh of 729 points, with a smearing of 0.1 eV.", "A metal's distant couplings converge slowly. In our test on 142 metals of up to 16 atoms, by the force theorem, a k-mesh 1.5 times as fine, with the couplings faded out by 36 Å, changed the mean-field temperature by a median 1%. It changed those stiffnesses and magnon speeds that we would give as values by a median 3%, and one in ten by over 14%, and it reversed the order's stability against small turns in 9 of the metals.", "The remaining notes are on the crystal's structure and ground state.", "The gap with spin–orbit coupling isn't given, since it didn't pass our checks.", "The Ir ions lie on a symmetry axis and, by a rough count from the net moment, may have their d level partly filled. Uniform strains that split it led to no clearly lower state, but no run started from a Jahn–Teller distortion that alternates from ion to ion. So r²SCAN could have missed a gap that needs such a distortion, or an order of the orbitals or charges."]}, "run_times": {"this_property": ["r²SCAN single point with exchange couplings (10 atoms, 9×9×9 k-mesh, spin-polarised): 3.9 min on 4 vCPUs (Intel Xeon).", "UppASD, classical Heisenberg Monte Carlo temperature scan with the model's ground state and spin waves (1 spin and 214 couplings per cell, supercells of some thousands of spins): 4.2 min on 2 vCPUs (AMD EPYC).", "Together these used 24 vCPU-minutes."]}}